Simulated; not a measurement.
{"formula": "Rb2NaZnBi2", "space_group": "Ibam", "property": "plasma frequency and Fermi velocity", "method": {"name": "r²SCAN+rVV10", "program": "The DFT code and BoltzTraP2 26.3.1", "known_error": "In our tests on 28 metals, its plasma frequencies missed the measured ones by 13% in the median and were mostly too high, most of all in the magnets Fe and FeSn, at 1.7 and 2.6 times the measured."}, "notes": ["BoltzTraP2 interpolated the bands from 593 irreducible k-points. The sums over the Fermi surface are at 300 K, without spin–orbit coupling. The plasma frequency is Drude's, unscreened. All electrons are taken to have one mean free path λ, which isn't calculated. Correlations that make electrons heavier are left out.", "These are the figures of the magnetic order that is given, and can change much with that order."], "caution": "The crystal's structure or ground state is in some doubt; see the notes after the results.", "structure": {"cell": {"a": 7.322, "b": 16.378, "c": 7.15}, "sites": [["Rb", "8j", 0.2391, 0.1679, 0], ["Na", "4a", 0, 0, 0.25], ["Zn", "4b", 0.5, 0, 0.25], ["Bi", "8j", 0.2105, 0.4049, 0]], "relaxed_in": "r²SCAN+rVV10", "starting_structure": "a calculated one from the Alexandria database"}, "values": {"plasma_frequency_eV": 1.35, "rms_fermi_velocity_1e5_m_per_s": 2.18, "resistivity_times_mean_free_path_1e-16_ohm_m2": 64.6, "lowest_plasma_frequency_eV": 0.68, "highest_plasma_frequency_eV": 1.59, "resistivity_times_mean_free_path_along_best_axis_1e-16_ohm_m2": 45.3, "resistivity_times_mean_free_path_along_worst_axis_1e-16_ohm_m2": 258, "spin_polarisation_of_current_percent": -20}, "ground_state": {"method": "r²SCAN+rVV10", "program": "dft", "energy_above_hull_meV_per_atom": 49, "magnetic_order": "ferromagnetic", "kind_of_order_is_decided_in_this_method": false}, "notes_on_the_results": {"notes": ["The plasma frequency is 1.59 eV along c, 1.58 along a and 0.68 along b, with a root mean square of 1.35.", "The resistivity times λ is 45.3 × 10⁻¹⁶ Ω m² along a, 48.9 along c and 258 along b, with a harmonic mean of 64.6.", "The mean plasma frequency is 0.86 eV for the majority spin and 1.05 eV for the minority spin, which add in squares. In these sums the two spins have 0.19 and 0.34 states per eV and atom, with root-mean-square velocities of 2.33 and 2.10 × 10⁵ m/s. With one relaxation time, the current's spin polarisation is 20%, in favour of the minority spin.", "The remaining notes are on the crystal's structure and ground state.", "The magnetic order is undecided, since a rougher run with opposed spins, which are slight within the atomic spheres, ended near or below parallel spins and wasn't followed up. DFT often gives a metal weak moments that the real one lacks, so this one's may not be real.", "The moments vanish in a run with spin–orbit coupling, so the magnetic order that is given may exist only without it."]}, "run_times": {"this_property": ["r²SCAN+rVV10 single point with band energies, 7 runs (12 atoms, 200 k-points, spin-polarised): from 30 s (bands at 40 k-points) to 1.7 min (bands at 593 k-points) on 16 vCPUs (Intel Xeon), summing to 7.3 min.", "BoltzTraP2, band interpolation and Boltzmann transport, 4 runs (12 atoms, 9 bands): from 2 s (40 irreducible k-points) to 4 s (593 irreducible k-points) on 4 vCPUs (Intel Xeon), summing to 11 s.", "Together these used 2.0 vCPU-hours."]}}